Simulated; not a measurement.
{"property": "adsorption energy", "adsorbate": "O2", "adsorbate_name": "oxygen", "adsorbate_formula": "O2", "surface": "bare anatase TiO₂(001)", "series": ["Adsorption of oxidants on bare anatase TiO₂(001), changing the oxidant", "Adsorption of O2 on bare TiO₂ and SrTiO₃, changing the form and face", "Adsorption of O2 on anatase TiO₂(001), changing how the surface is ended"], "definition": "The energy of the slab with one adsorbate, less those of the relaxed clean slab and the free adsorbate, so that a negative one means binding. It has no zero-point, thermal or spin–orbit term.", "method": "Plane-wave PAW DFT, with a dipole correction and Gaussian smearing of 0.01 eV, extrapolated to none. r²SCAN+rVV10 relaxed the slabs at a cutoff of 570 eV with a shifted 2×2 mesh. rev-vdW-DF2, RPBE-D3, HSE06-D3 and ωB97M-V are self-consistent single points on those structures, at 510 eV (570 for ωB97M-V). D3 is the dftd3 library's, with zero damping for RPBE and Becke–Johnson damping for HSE06. The free adsorbate is in a box, at Γ. The DFT code's cutoffs are the middle of a smooth edge, and its single points have its search for lower electronic states. Its runs with the adsorbate are spin-polarised, with a free moment.", "slab": "The slab was cut from the bulk crystal, with 4 trilayers, of which the lowest 2 are held. Its back is bare and relaxed. Its cell has 72 O and 36 Ti, and one adsorbate on one side, which is 0.78 per nm².", "search": "The learned potential PET-MAD with D3 proposed poses from 80 starts and 24 further moves. DFT took a few steps in 11 trials, starting with 0 or 2 unpaired electrons, and went on to relax 5. The search was for the whole molecule, and didn't look for its reactions, whose products may lie much lower. Starts were put in contact, so a barrier may lie between the gas and a structure here.", "known_errors": "Against 25 measured energies of small molecules on bare MgO, TiO₂ and ZnO, r²SCAN+rVV10 passed our check. It missed them by 0.12 eV on average (20% of their mean), always binding too strongly, and changes between like cases by 0.08 eV (23%). The other methods' errors in the energies were 9% in rev-vdW-DF2, 17% in RPBE-D3, 24% in HSE06-D3 and 19% in ωB97M-V. None of those adsorbates was a radical or a reactive fragment, so this case counts as unchecked. In 76 adsorptions of molecules on silicon and, less often, its oxide and nitride, mostly weak ones, the mean differences from our values corrected to CCSD(T) were 8% (0.05 eV) for r²SCAN+rVV10, 10% for rev-vdW-DF2, 12% for ωB97M-V, 15% for RPBE-D3 and 17% for HSE06-D3. In 70 random cases, two searches that were at least as thorough as this one differed by over 0.05 eV in five (by up to 1.2 eV, or about 50%), and in a sixth only one of them found a minimum with the molecule whole. So a lower structure is missed in a few per cent or more. In 25 cases, 1.3 to 2 times the area moved the energy by 0.02 eV on average (1%), and 0.19 at most. In 27 cases on nine crystalline faces, a slab half as thick again moved it by 0.01 eV on average (1%) and 0.08 at most, but on rutile TiO₂(110) the thickness moved it by up to 0.3 eV (12%).", "notes": ["This slab is the plain cut, which leaves out any reconstruction of the real clean face. An adsorbate can open its strained Ti–O–Ti bridges.", "The energies here count from a higher, metastable form."], "adsorption_energy_eV": {"r²SCAN+rVV10": -0.2, "rev-vdW-DF2": -0.13, "RPBE-D3": -0.06, "HSE06-D3": -0.12, "ωB97M-V": -0.15}, "agreement": "The 5 functionals agree on the sign. They span 0.14 eV, or 70% of r²SCAN+rVV10's value.", "in_r²SCAN+rVV10": {"geometry": {"about": "A bond here is a distance within 0.4 Å of the sum of two covalent radii, or 0.3 Å with H, and a partial one within about 0.7 Å.", "binding": "Its O is near enough to the surface's Ti for a long or partial bond.", "bonds_to_the_surface": {"adsorbate O to surface Ti (which had bonds to 5 O)": {"ang": [2.88], "bond_index_ICOBI": [0.05]}}, "height_of_its_lowest_O_over_the_outermost_O_ang": 2.04, "its_most_changed_bonds_free_and_adsorbed_ang": {"O–O": [[1.205, 1.205]]}, "largest_move_in_the_slab_but_for_H_ang": {"O": 0.02}, "shortest_distance_to_its_periodic_images_ang": 10.12}, "parts_of_the_energy_eV": {"straining_the_slab": 0.0, "straining_the_adsorbate": 0.0, "joining_the_two_in_those_shapes": -0.2}, "rVV10's_term_within_the_whole_eV": -0.11, "bader_charges_e": {"net_on_the_adsorbate's_atoms": -0.02, "at_its_closest_bonds_before_and_after": {"adsorbate O": [0.0, -0.01], "surface Ti (which had bonds to 5 O)": [2.29, 2.29]}}, "dipole_of_the_free_adsorbate_debye": 0.0, "shift_of_the_vacuum_level_on_adsorption_eV": -0.09, "moments_muB": {"free_adsorbate": 2.0, "clean_slab": 0.0, "slab_with_the_adsorbate": 2.0, "of_which_on_the_adsorbate_by_hirshfeld": 1.94}, "vibrations": {"about": "Harmonic and unscaled. The slab is fixed. Modes against the surface are rough, and those under 100 cm⁻¹ aren't listed.", "free_per_cm": [1627], "adsorbed_per_cm": [1610, 148], "change_of_zero_point_energy_on_adsorption_eV": 0.02}, "other_relaxed_structures": [{"binding": "1 of its O is bonded to 1 Ti of the surface; 1 of its O is bonded to 1 O of the surface. Within the slab 1 Ti–O bond opened.", "closest_bonds": ["adsorbate O to surface Ti (which had bonds to 5 O), 1.87 Å", "adsorbate O to surface O (which had bonds to 2 Ti), 1.43 Å"], "moment_muB": 0.0, "energy_from_the_same_zero_eV": -0.16}], "structure": {"about": "In Å, from the slab's nearest atom, with z along the outward normal.", "cell_ang": [[11.325, 0.0, 0.0], [0.0, 11.325, 0.0], [0.0, 0.0, 25.0]], "adsorbate": ["O 1.26 0.25 2.58", "O 2.47 0.28 2.59"], "nearest_atoms_of_the_slab": ["Ti 0.00 0.00 0.00", "Ti 3.77 0.00 0.00", "O 1.89 0.23 -0.37", "O 0.00 2.14 0.54", "O 3.77 2.14 0.54", "O 0.00 -1.66 0.53", "O 3.77 -1.66 0.54", "O -1.89 0.23 -0.36", "O 5.66 0.23 -0.36", "Ti 3.77 3.79 -0.01"]}}, "orbital_levels_from_the_vacuum_eV": {"about": "A thin slab's edges differ from a thick crystal's, and may be those of either face. An empty level within 1.2 eV of the vacuum is left out.", "r²SCAN+rVV10": {"clean_slab_over_the_whole_zone": {"highest_filled": -6.82, "lowest_empty": -4.43}, "free_adsorbate": {"highest_filled": -7.38, "lowest_empty": -3.94}, "clean_slab_on_the_mesh": {"highest_filled": -6.86, "lowest_empty": -4.22}, "with_the_adsorbate_on_the_mesh": {"highest_filled": -6.77, "lowest_empty": -4.77, "shares_of_those_on_the_adsorbate": [0.0, 0.88]}}, "HSE06": {"clean_slab_over_the_whole_zone": {"highest_filled": -7.5, "lowest_empty": -3.97}, "free_adsorbate": {"highest_filled": -8.58, "lowest_empty": -3.29}, "clean_slab_on_the_mesh": {"highest_filled": -7.55, "lowest_empty": -3.75}, "with_the_adsorbate_on_the_mesh": {"highest_filled": -7.45, "lowest_empty": -4.11, "shares_of_those_on_the_adsorbate": [0.0, 0.85]}}}, "runs_below": "They are those on the slab with its adsorbate, and any that ran out of memory. The references' had like inputs, and are left out with their warnings. The first steps were stopped after six on purpose, which the DFT code can call a failure.", "run_times": ["search for poses with the learned potential PET-MAD-S 1.6.0 and D3 (110 atoms): 716 s on 16 vCPUs (Intel Xeon).", "r²SCAN+rVV10 first steps from several poses in the DFT code, 3 runs (110 atoms): 632 to 1,964 s each on 8 vCPUs (AMD EPYC, Intel Xeon).", "r²SCAN+rVV10 relaxation, 4 runs (110 atoms): 216 to 1,422 s each on 8 vCPUs (AMD EPYC, Intel Xeon).", "run in the DFT code that needed more memory: 549 s on 8 vCPUs (AMD EPYC).", "r²SCAN+rVV10 forces at displaced structures, for vibrations, in the DFT code (110 atoms): 1,471 s on 16 vCPUs (Intel Xeon).", "r²SCAN+rVV10 single point, 2 runs (110 atoms): 300 to 1,604 s each on 16 vCPUs (Intel Xeon).", "rev-vdW-DF2 and RPBE single points (110 atoms): 1,236 s on 16 vCPUs (Intel Xeon).", "run in the DFT code that needed more memory, 2 runs: 2,151 to 5,209 s each on 16 vCPUs (AMD EPYC, Intel Xeon).", "HSE06 single point (110 atoms): 1,856 s on 32 vCPUs (AMD EPYC).", "ωB97M-V single point (110 atoms): 9,013 s on 32 vCPUs (AMD EPYC)."]}